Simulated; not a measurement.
{"formula": "NiAu3", "space_group": "P4/mmm", "property": "relaxed structure and formation energy", "method": {"name": "r²SCAN", "program": "our DFT code", "known_error": "On magnetic metals in our tests, it missed measured formation enthalpies by 0.08 eV per atom and volumes by 2% on average. Its competing phases and elements may have used any of our builds. Put on one zero, their energies agreed within 0.13 meV per atom in nine of ten, but about one magnetic run in fifty ended in another state."}, "notes": ["A learned potential took the relaxation's first steps, and DFT finished it. No distortion of lower symmetry was looked for, except any that an order of spins or orbitals brings, so the crystal may be unstable against one.", "The values with spin–orbit coupling rest on a further run, with no atom moved and the spins started along c. All the others leave it out. In our tests on six compounds, our DFT code and VASP differed by 0.01 eV per atom on average in the coupling's effect on the formation energy.", "The hull is built from a list of measured and predicted phases of these elements, in the same method. Most of those were relaxed by a learned potential and then loosely by DFT, which in a few left the potential's cell as it was.", "In our tests the cohesive energies of 22 transition metals missed by 0.4 eV per atom on average, and a compound carries its elements' errors in proportion.", "The states at the Fermi level are averaged over about 0.1 eV.", "A label such as Au1 counts that element's sites, in the structure's order.", "The formation energy is relative to ferromagnetic fcc Ni and fcc Au."], "caution": "Some of these results are doubtful; see the notes after them.", "structure": {"cell": {"a": 2.933, "c": 7.307}, "sites": [["Ni", "1a", 0, 0, 0], ["Au", "1b", 0, 0, 0.5], ["Au", "2h", 0.5, 0.5, 0.2206]], "relaxed_in": "r²SCAN", "before_relaxation": {"source": "a calculated one from the Alexandria database", "space_group": "P4/mmm", "cell": {"a": 2.92, "c": 7.641}, "sites": [["Ni", "1a", 0, 0, 0], ["Au", "1b", 0, 0, 0.5], ["Au", "2h", 0.5, 0.5, 0.2223]]}}, "values": {"formation_energy_eV_per_atom": 0.054, "energy_above_hull_meV_per_atom": 54, "cohesive_energy_eV_per_atom": 3.68, "band_gap_eV": 0.0, "states_at_fermi_level_per_eV_per_atom": 0.2, "unenhanced_sommerfeld_coefficient_mJ_per_K2_per_mol_of_atoms": 0.47, "density_g_per_cm3": 17.16, "volume_Å3_per_atom": 15.72, "magnetic_order": "antiferromagnetic", "kind_of_order_is_decided_in_this_method": true, "net_moment_μB_per_formula_unit": 0.0, "formation_energy_with_spin_orbit_eV_per_atom": 0.043, "band_gap_with_spin_orbit_eV": 0.0, "states_at_fermi_level_with_spin_orbit_per_eV_per_atom": 0.21, "dimensions_of_bonding": 3, "is_polar": false, "nearest_neighbours_Å": {"Ni–Au": 2.63, "Au–Au": 2.91}, "neighbours": {"Ni": "8 Au at 2.63 Å and 4 Ni at 2.93 Å [distorted cuboctahedron]", "Au1": "12 Au (8 at 2.91 and 4 at 2.93 Å) [cuboctahedron]", "Au2": "4 Ni at 2.63 Å and 8 Au (4 at 2.91 and 4 at 2.93 Å)"}, "lowest_mixture_of_other_formulas": [{"formula": "Au", "share_of_atoms": 0.75}, {"formula": "Ni", "share_of_atoms": 0.25}], "energy_above_that_mixture_meV_per_atom": 54}, "notes_on_the_results": {"notes": ["Learned potentials relaxed some other structures of this formula and put them higher, and DFT didn't calculate them, so one may still be lower. The nearest are in space groups I4/mmm, P6_3/mmc and Pm-3m, and are estimated to lie about 40, 55 and 60 meV per atom higher.", "The relaxed crystal is itself among the listed phases, one from Alexandria.", "Only some starts reach its moments, and DFT often gives such a metal moments that the real one lacks, so this one's may not be real.", "Its electrons could fill whole bands, but these overlap the next by at least 0.71 eV."]}, "run_times": {"relaxation_and_ground_state": ["The learned potential PET-OMat, first guess at the structure, which DFT may not use (4 atoms): 13 s on 4 vCPUs (Intel Xeon).", "Our DFT code, r²SCAN single point, 11 runs: from 3 s (4 atoms, 486 k-points, light settings) to 58 s (8 atoms, 1,728 k-points, spin-polarised) on 4 vCPUs, summing to 2.7 min.", "Our DFT code, r²SCAN relaxation, 4 runs (4 atoms): from 6 s (588 k-points, 6 steps) to 23 s (3,380 k-points, 6 steps) on 4 vCPUs, summing to 67 s.", "Our DFT code, r²SCAN single point, 2 runs (spin-polarised, light settings): 6 s (4 atoms, 486 k-points) and 40 s (8 atoms, 288 k-points) on 4 vCPUs.", "Our DFT code, r²SCAN single point with band energies (8 atoms, 1,728 k-points, bands at 172 k-points, spin-polarised): 19 s on 16 vCPUs (AMD EPYC).", "Our DFT code, r²SCAN single point with density of states (8 atoms, 147 k-points, 1,176-point k-mesh for the density of states, spin-polarised): 25 s on 4 vCPUs (Intel Xeon 6975P-C).", "Our DFT code, r²SCAN+SOC single point with density of states (8 atoms, 147 k-points, 1,176-point k-mesh for the density of states): 5.0 min on 4 vCPUs (AMD EPYC).", "Together these used 46 vCPU-minutes."]}}